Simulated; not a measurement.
{"formula": "Na2Mo3Te3O16", "space_group": "C2", "property": "band gap under pressure", "method": {"name": "r²SCAN, from cells of slightly less and more volume with the shape and atoms relaxed, at 0 K", "program": "dft", "known_error": "In our tests of r²SCAN on nine mostly stiff crystals without moments, the gap's dE/d ln V was on average 1.0 eV from the measured one and its dE/dP 7 meV per GPa, though a soft crystal's error per GPa can be many times that."}, "notes": ["The slopes leave out spin–orbit coupling, which can change them.", "The remaining notes are on the crystal's structure and ground state.", "The gap in r²SCAN is typically 20 to 30% too narrow, by our tests."], "values": {"gap_slope_with_pressure_meV_per_GPa": -92.9, "gap_slope_with_log_volume_eV": 3.25, "least_direct_gap_slope_with_log_volume_eV": 2.76, "hydrostatic_bulk_modulus_GPa": 34.9}, "structure": {"cell": {"a": 10.382, "b": 11.29, "c": 7.301, "beta": 127.9}, "sites": [["Na", "2a", 0, 0, 0], ["Na", "2b", 0, 0.3991, 0.5], ["Mo", "2a", 0, 0.4961, 0], ["Mo", "4c", 0.227, 0.6572, 0.4795], ["Te", "2b", 0, 0.9078, 0.5], ["Te", "4c", 0.2194, 0.7454, 1.0005], ["O", "4c", 0.0274, 0.6504, 0.8388], ["O", "4c", 0.0529, 0.4028, 0.8673], ["O", "4c", 0.0629, 0.1595, 0.3244], ["O", "4c", 0.0977, 0.8863, 0.8427], ["O", "4c", 0.1622, 0.794, 0.5693], ["O", "4c", 0.1871, 0.5541, 0.6126], ["O", "4c", 0.2153, 0.5432, 0.2643], ["O", "4c", 0.2416, 0.7848, 0.2656]], "relaxed_in": "r²SCAN", "starting_structure": "a measured one from the Crystallography Open Database"}, "ground_state": {"method": "r²SCAN", "program": "dft", "energy_above_hull_meV_per_atom": 9, "band_gap_eV": 2.8, "band_gap_with_spin_orbit_eV": 2.77, "magnetic_order": "none"}, "notes_on_the_results": {"notes": ["With 2% less and more volume (steps of 0.02 in ln V), and the shape and atoms relaxed, the pressure changes by +0.77 and −0.63 GPa, which is a bulk modulus of 34.9 GPa. Each 1% of volume changes a by 0.32%, b by 0.35% and c by 0.29%, and the angles too.", "The r²SCAN gap changes by −67 meV when squeezed and by +63 meV when stretched, so dE/d ln V is 3.25 eV and dE/dP is −92.9 meV per GPa.", "The least direct gap changes by −55 meV when squeezed and by +55 meV when stretched, so its dE/d ln V is 2.76 eV and its dE/dP is −79.0 meV per GPa."]}, "run_times": {"this_property": ["r²SCAN relaxation in a fixed cell, 9 runs (24 atoms, 5×5×5 k-mesh): from 29 s (3 steps) to 72 s (8 steps) on 16 vCPUs (AMD EPYC), summing to 7.5 min.", "r²SCAN single point with band energies, 3 runs (24 atoms, bands at 50 k-points): from 14 s to 16 s (both of those: 32 k-points) on 16 vCPUs (AMD EPYC), summing to 45 s.", "Together these used 2.2 vCPU-hours."]}}